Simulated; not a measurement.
{"step": "CH3CH2CH3* → CH3CHCH3* + H*", "face": "θ-CuAl₂(101)", "about": "Part of a network of reactions for the thermal atomic layer deposition of CuAl2 on itself. The slab was cut from the crystal at rev-vdW-DF2's lattice (a = 6.044, c = 4.870 Å), and is 6.3 Å thick, with its lowest 42% of atoms held and Al and Cu outermost. In rev-vdW-DF2 its surface energy is 20% above that of the lowest face that was tried, (001), at chemical potentials midway between those of the film's equilibria with its two neighbouring solids. In rev-vdW-DF2's tests of this slab with Cl, CO and an adatom, a finer k-mesh than the energies' moved an energy of adsorption by up to 0.03 eV (2.5%), a wider cell (where the site was the same) by 0.01 eV (1.1%), and more held layers by 0.11 eV (10.4%), where the percentages are of those energies' mean size. By rev-vdW-DF2's static energies this ending would take up more Al even at the film's Al-poor limit, so a lone fragment here binds to a face that would probably be partly covered. The film is taken to be this form of the crystal, though it may grow in another, or be amorphous.", "method": "Plane-wave PAW DFT in our DFT code. rev-vdW-DF2 made the structures and vibrations, from starts that learned potentials proposed, and r²SCAN+rVV10, optB88-vdW and RPBE are single points on those structures. optB88-vdW is close kin to rev-vdW-DF2, so their agreement shows little, and RPBE has no dispersion, so it binds large fragments too weakly. A star marks what is adsorbed. Each fragment is alone in its cell on a clean face, where a film that grows is crowded and rough. Energies are electronic, with no zero-point energy unless they say so. The slab is Al48Cu24, with its lowest 30 atoms held, in a cell of 1.41 nm² by 25 Å, with a dipole correction. Its k-mesh is 2×2 shifted for structures and 3×3 shifted for energies, which are extrapolated from a Gaussian smearing of 0.2 eV. Each energy had a search for lower electronic states. rev-vdW-DF2's also tested for a magnet, and the other methods have spin only where it found one. Wavenumbers are with the slab held still, so by the reduced mass the stretch of a bond to one of its atoms is too low, by up to about half where that atom is much the lighter. Reactants and products are each at their lowest found, and apart, from runs that aren't among those timed here. Free molecules and solids were relaxed in rev-vdW-DF2 too, in cells and meshes of their own, and each method has one cutoff for them and the slab. Atoms count as bonded within 1.22 times the sum of their covalent radii plus 0.1 Å, and hollows of different stacking aren't told apart.", "search": "The learned potential PET-MAD began 18 scans and 40 guesses with the bonds half made, and refined the lowest, which it also tried at 24 other places. Another learned potential climbed from 32 copies of the lowest tops. DFT tried 3 of the lowest paths, and a lower one may exist. Moves between sites and conformers are taken to be faster than the step. One calculator jumped between all these structures, which is the likely cause of any warning on its trajectory's energy.", "known_errors": ["Against 15 barriers of small molecules on Ru, Rh, Ir and NiAl, derived from measurements (three are those of functionals that match molecular beams, one of them RPBE), the mean absolute error was 0.41 eV (46% of the mean size) in rev-vdW-DF2, 0.50 (55%) in r²SCAN+rVV10, 0.35 (39%) in optB88-vdW and 0.16 (18%) in RPBE. On average rev-vdW-DF2 put the 7 from the gas 0.56 eV (77%) too low, the 5 splittings on the surface 0.29 eV (31%) too low and the 3 recombinations 0.28 eV (22%) too high. In rev-vdW-DF2, 29 differences between them of over 0.2 eV (0.87 on average) were 58% off, and 86% had the right sign. So rev-vdW-DF2 missed our pass mark (0.2 eV and 25%, with differences under 50% off and 85% right in sign). RPBE met it. Trends between faces are barely tested. No measured case had a halogen, a precursor or a large ligand, or was on Mo or a silicide.", "A random 162 steps were searched again on PET-MAD alone, about three times as hard and from another seed. In rev-vdW-DF2 its top was over 0.1 eV lower (about 14% of a typical barrier) in 24, and that much higher in 11. Only 10 of the lower ones were converged saddles that lead to the products, and those were at most 0.5 eV lower.", "As a test of the program alone, VASP made r²SCAN+rVV10 single points on the same structures for 1099 steps of smaller fragments without spin. Its barriers differed from our DFT code's by a mean 0.004 eV (0.6% of their mean size), and by at most 0.03."], "outcome": "The top is a saddle that was converged on DFT's forces, with a negative curvature along its mode. DFT relaxations from its two sides gave the structures before and after it. Those could stop at 0.05 eV/Å, so either may be a shelf and no true minimum.", "top_above_the_reactants_eV": {"rev-vdW-DF2": 1.49, "r²SCAN+rVV10": 1.39, "optB88-vdW": 1.56, "RPBE": 1.76, "range": "0.37 eV, 24% of their mean size (0.17 eV without RPBE)"}, "top_above_the_free_molecule_eV": {"rev-vdW-DF2": 1.21, "r²SCAN+rVV10": 1.12, "optB88-vdW": 1.21, "RPBE": 1.9, "range": "0.78 eV, 57% of their mean size (0.09 eV without RPBE)", "signs": "agree"}, "reaction_energy_eV": {"rev-vdW-DF2": 0.21, "r²SCAN+rVV10": -0.02, "optB88-vdW": 0.23, "RPBE": 0.5, "range": "0.52 eV, 217% of their mean size (0.25 eV without RPBE)", "signs": "too near zero to tell"}, "rates": {"about": "By transition-state theory, at kT/h over the highest in free energy of the top and the two sides, with no tunnelling, diffusion or count of equivalent paths. Where two fragments meet, a constant is per site, and is to be multiplied by both coverages. The adsorbate's atoms vibrate harmonically on a rigid slab, with imaginary modes and those under 50 cm⁻¹ raised to that, which understates the entropy of what is loosely bound.", "°C": [200, 300, 400], "forward": {"rev-vdW-DF2_zero_point_change_to_the_top_eV": -0.19, "rev-vdW-DF2_prefactor_over_the_top_at_300_°C_per_s": "5.5e+11", "log10_rate_constant_per_s": {"rev-vdW-DF2": [-2.1, 0.3, 2.1], "r²SCAN+rVV10": [-1.1, 1.2, 2.8], "optB88-vdW": [-2.8, -0.3, 1.6], "RPBE": [-5.0, -2.1, 0.0], "range": [3.9, 3.3, 2.8], "range_without_RPBE": [1.7, 1.5, 1.2]}}, "backward": {"rev-vdW-DF2_zero_point_change_to_the_top_eV": -0.04, "rev-vdW-DF2_prefactor_over_the_top_at_300_°C_per_s": "1.1e+13", "log10_rate_constant_per_s": {"rev-vdW-DF2": [-0.2, 2.2, 3.8], "r²SCAN+rVV10": [-1.6, 1.0, 2.8], "optB88-vdW": [-0.7, 1.7, 3.4], "RPBE": [0.0, 2.3, 4.0], "range": [1.6, 1.3, 1.2], "range_without_RPBE": [1.4, 1.2, 1.0]}}, "from_the_gas": {"about": "Of an ideal gas that is trapped at every collision, and then either leaves or takes this step, on 15 sites a nm².", "collisions_per_site_and_s_at_10_Pa": [12000.0, 11000.0, 10000.0], "log10_chance_per_collision": {"rev-vdW-DF2": [-14.5, -12.4, -10.9], "r²SCAN+rVV10": [-13.5, -11.5, -10.1], "optB88-vdW": [-14.5, -12.4, -10.9], "RPBE": [-21.8, -18.4, -16.0], "range": [8.3, 6.9, 5.9], "range_without_RPBE": [1.0, 0.9, 0.8]}}}, "in_rev-vdW-DF2": {"apart": {"CH3CH2CH3*": "no bond to the slab", "CH3CHCH3*": "C to 1 Al", "H*": "H to 1 Al and 1 Cu"}, "along_the_path": {"before": {"eV_against_the_top_on_the_structures_mesh": -1.46, "parting_C5–H7_Å": 1.11, "bonded": "no bond to the slab"}, "top": {"eV_against_the_top_on_the_structures_mesh": 0.0, "parting_C5–H7_Å": 1.69, "bonded": "C to 1 Al; H to 1 Al and 1 Cu"}, "after": {"eV_against_the_top_on_the_structures_mesh": -0.95, "parting_C5–H7_Å": 2.85, "bonded": "C to 1 Al; H to 1 Al and 1 Cu"}}, "at_the_top": {"bonds_to_the_slab_Å": {"C5–Al(s)": [2.31], "H7–Cu(s)": [1.71], "H7–Al(s)": [1.75]}, "own_bonds_Å": {"C1–C5": 1.51, "C5–C8": 1.51}, "bader_charge_e": -0.55, "bader_charges_e": {"C1": 0.02, "C5": -0.31, "C8": 0.03}, "work_function_eV": {"clean": 4.6, "with_it": 4.25}, "d_band_centre_of_the_bonded_atoms_when_clean_eV": -3.3, "largest_move_of_a_slab_atom_Å": 0.11, "wavenumbers_cm-1": "809i 35 49 90 138 164 210 230 350 475 626 843 888 901 935 1062 1102 1158 1284 1349 1355 1365 1421 1424 1436 1438 2908 2911 2916 2965 2970 2985 2990", "structure_Å": "C1 0.00 0.00 2.73; H2 0.68 -0.86 2.63; H3 0.45 0.85 2.20; H4 -0.04 0.27 3.80; C5 -1.39 -0.33 2.23; H6 -2.04 0.56 2.24; H7 -0.82 -1.26 0.93; C8 -2.07 -1.51 2.88; H9 -3.06 -1.70 2.45; H10 -1.47 -2.43 2.78; H11 -2.20 -1.32 3.96; Al(s) -1.67 -0.08 -0.04; Cu(s) -0.17 -2.18 -0.36"}}, "notes": ["In RPBE the reactant lies above the free molecule at this structure, so that method's rates here mean little.", "No barrier was sought between the gas and its adsorbed state."], "run_times": ["a search for a fragment's poses with the learned potential PET-MAD (83 atoms): 598 s on 16 vCPUs (Intel Xeon).", "a search for a step's saddles with the learned potential PET-MAD (83 atoms): 1,427 s on 16 vCPUs (Intel Xeon).", "rev-vdW-DF2 search for a saddle and its ends in our DFT code, with the learned potential PET-MAD choosing the steps (83 atoms): 1,626 s on 16 vCPUs (Intel Xeon).", "rev-vdW-DF2 relaxation of a slab in our DFT code (72 atoms): 53 s on 16 vCPUs (Intel Xeon).", "rev-vdW-DF2 single point on a slab in our DFT code, with a search for lower electronic states, 3 runs (72 to 83 atoms): 18 to 509 s each on 16 vCPUs (AMD EPYC, Intel Xeon).", "r²SCAN+rVV10 single point on a slab in our DFT code, with a search for lower electronic states, 2 runs (72 to 83 atoms): 138 to 322 s each on 16 vCPUs (AMD EPYC, Intel Xeon).", "optB88-vdW single point on a slab in our DFT code, with a search for lower electronic states, 2 runs (72 to 83 atoms): 32 to 158 s each on 16 vCPUs (Intel Xeon).", "RPBE single point on a slab in our DFT code, with a search for lower electronic states, 2 runs (72 to 83 atoms): 27 to 39 s each on 16 vCPUs (AMD EPYC).", "searches for saddles and their ends with a learned potential, and not DFT (83 atoms): 22 s on one shared H100.", "rev-vdW-DF2 force constants of an adsorbate by finite differences in our DFT code, 2 runs (83 atoms): 484 to 604 s each on 16 vCPUs (AMD EPYC, Intel Xeon)."]}